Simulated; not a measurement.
{"formula": "Ir(SO4)2", "space_group": "C2/m", "property": "effective masses", "method": {"name": "r²SCAN+rVV10 without spin–orbit coupling or phonons, as the bare bands' conductivity masses, averaged over each edge's carriers at 300 K", "program": "The DFT code and BoltzTraP2 26.3.1", "known_error": "We have no test on magnets or on bands as narrow as its electrons', whose masses depend strongly on the functional, and whose real carriers often hop as small polarons."}, "notes": ["A carrier's mass is the harmonic mean over directions.", "The distance to the next band is the least at one k-point, among the states within 0.1 eV of the edge.", "Spin–orbit coupling on its heavy atoms can change the masses markedly.", "The moments are held in their order, which a real crystal may have lost at 300 K. Another order, even of nearly the same energy, can halve or double a heavy mass.", "The remaining notes are on the crystal's structure and ground state.", "Without a U, the gap in r²SCAN+rVV10 of a compound with moments on an open d shell can be several times too narrow.", "The magnetic orders were compared without spin–orbit coupling, which is strong on Ir, and can change which is lowest.", "r²SCAN+rVV10 can choose the wrong magnetic order, or give one to a crystal that really has none."], "caution": "Some of these results are doubtful; see the notes after them.", "structure": {"cell": {"a": 9.508, "b": 6.606, "c": 4.564, "beta": 100.96}, "sites": [["Ir", "2a", 0, 0, 0], ["S", "4i", 0.1981, 0, 0.6572], ["O", "4i", 0.1717, 0, 0.3186], ["O", "4i", 0.3482, 0, 0.76], ["O", "8j", 0.1161, 0.175, 0.7658]], "relaxed_in": "r²SCAN+rVV10", "starting_structure": "a calculated one from the Alexandria database"}, "values": {"electron_mass_mₑ": 10, "electron_masses_by_direction_mₑ": {"at 28° from c": 6.9, "at 11° from [101]": 10, "along b": 19}, "electron_density_of_states_mass_mₑ": 7.2, "effective_density_of_conduction_states_at_300_K_per_cm3": 4.8e+20, "distance_to_the_next_conduction_band_of_its_spin_eV": 2.46, "hole_mass_mₑ": 2.8, "hole_masses_by_direction_mₑ": {"at 10° from c": 1.4, "at 10° from the normal to the bc plane": 4.2, "along b": 9.5}, "hole_density_of_states_mass_mₑ": 3.5, "effective_density_of_valence_states_at_300_K_per_cm3": 1.6e+20, "distance_to_the_next_valence_band_of_its_spin_eV": 0.61}, "ground_state": {"method": "r²SCAN+rVV10", "program": "dft", "energy_above_hull_meV_per_atom": 20, "magnetic_order": "antiferromagnetic"}, "notes_on_the_results": {"notes": ["The gap of these bands, 0.24 eV, is well under HSE06's, 1.53, but HSE06 can overstate the gaps of such compounds, so either may be the nearer.", "The real crystal may be a metal, without these band edges.", "The magnetic cell is twice as large as the crystal's primitive cell. That folds the bands, so the next band can be the same one, brought from another wavevector."]}, "run_times": {"this_property": ["r²SCAN+rVV10 single point with band energies, 5 runs (22 atoms, 144 k-points, spin-polarised): from 25 s (bands at 58 k-points) to 48 s (bands at 320 k-points) on 16 vCPUs (AMD EPYC), summing to 3.0 min.", "BoltzTraP2, band interpolation and Boltzmann transport (22 atoms, 6 bands, 417 irreducible k-points): 9 s on 4 vCPUs (Intel Xeon).", "Together these used 49 vCPU-minutes."]}}